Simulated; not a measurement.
{"series": "Guests put into the same voids of amorphous TaN, in which only the guest changes", "guest": "W", "host": "amorphous TaN", "what": "One extra W atom, put in turn into each cell's roomiest void and the roomiest that lies 4.5 Å or more from that, and the lowest way that was found out of the place in which it comes to rest. That can be the site of a host atom, which it has pushed away. These are single hops, often uphill or with neighbours moving too, and not a path across the film.", "method": "Plane-wave PAW DFT in our DFT code, in neutral cells at the host's own lattice, with a Gaussian smearing of 0.1 eV and no vibrational terms. r²SCAN relaxed the atoms to about 0.025 eV/Å, and ran climbing-image elastic bands to 0.06, at the one k-point (¼, ¼, ¼) and without the program's default test that a top has only one unstable direction. Its energies are single points with a search for lower electronic states, on a shifted 2×2×2 mesh, with a smooth cutoff centred on 510 eV, and are extrapolated to no smearing. PBEsol and RPBE have the same structures, scaled to the host's volume in that functional, with no relaxation or search of their own, so a very low barrier can come out negative. They start from r²SCAN's state, or for a foreign guest from V to Ni afresh, with a moment on it.", "search": "The learned potential PET-MAD-S 1.6 let the guest fall, up to six times, to any lower state that it found within 2 Å or behind a barrier under 0.3 eV. It then pulled it in up to 16 directions until it rested in a well 2 Å or more away, and relaxed up to six of those paths. r²SCAN ran up to four of the lowest. From r²SCAN's start, another learned potential then made bands to up to 32 points around the guest, and r²SCAN ran up to three of the lowest. Where r²SCAN met a lower start, both searches proposed again from there, for up to six rounds in all. r²SCAN's lowest band from the last start that moves the guest 1.8 Å or more is given, with any that ends in a well preferred.", "definitions": "The solution energy is the cell's with the guest, less the host's and that of an atom of the guest's element. Where the host relaxed to a lower state once the guest was taken out, that state is the reference (host_settled_by_eV). The barrier is the path's top over its start, and the top over the element is the sum of those two. Any settling of the glass along the path counts in its top and end. An element's reference is its crystal, relaxed in each functional: body-centred cubic W. A rate is (kT/h) exp(−barrier/kT), with that prefactor assumed, for a guest that is already at the start. It ignores the hop back, and so is no rate of diffusion. Neighbours lie within 0.45 Å of the sum of the two covalent radii. Charges and volumes are Bader's, and are null where the program warned of unstable basins at or beside the guest, and for Be, whose charges proved erratic. Moments are Hirshfeld's, and in a host that is otherwise no magnet a small one on the cell alone may be an artefact. atoms_near lists those within 3.6 Å of the guest, by their x, y and z from it in Å. band is at the one k-point, and gives each image's distance of the guest from its start in Å, and its energy in eV. Of the other bands, an unfinished one was usually stopped as too high, so its top is no saddle, and one to no well ends under 0.05 eV below its top. band's_warnings are the program's own codes. estimated_change_at_a_relaxed_volume_eV comes from the pressures and the bulk modulus, and isn't included in any value.", "lab_check": "This missed its check. It rests on three loose measurements of Cu's activation energy, with a mark of 25% on average. The last probably includes the energy of solution, and our mean top over the element is 58% under it. We found no value that we could use for amorphous Ta–N, Ta–Si–N, Ti–Si–N, W–N or a carbide. In 32 scored cases in metallic glasses the same barrier was on average 53% off, and too low in all. So these single hops' barriers and rates shouldn't be taken for those of long-range diffusion. No solution energy was checked.", "known_errors": "Sites differ, so in nitrides and carbides a case's mean solution energy has a standard error of about 0.24 eV (34% of its typical size), and its mean barrier one of 0.23 eV (18%). In other hosts those are 0.16 eV (26%) and 0.18 eV (16%). A missed path leaves a barrier too high, and a missed site leaves a solution energy too high and usually its barrier too low. A settling of the glass that no run exposed counts as binding, and leaves a solution energy too low. The later rounds of the search lowered the first round's top by over 0.1 eV in 161 of 791 voids. In 5% of hops the motion across the top is chiefly the host's, so the barrier of the guest's own step may differ. In 15 cases, a search twice as hard from another seed moved 90 solution energies by a mean of 0.24 eV (31% of their mean size): 22 down and 14 up by over 0.1 eV, and at worst by 2.0. It moved 88 barriers by a mean of 0.29 eV (22% of their mean size): 22 down and 24 up by over 0.1 eV, and at worst by 2.5. It moved those 15 cases' mean barriers by a mean of 0.16 eV (12% of their mean size). Going from the one k-point to the mesh moved 1309 barriers of voids and vacancies by a mean of 0.05 eV (5% of their mean size), and a 3×3×3 mesh then moved 16 voids' barriers by a mean of 0.02 eV (1% of their mean size). VASP's r²SCAN, on the same structures, differed from 23 barriers by a mean of 0.005 eV (0.5% of their mean size). The test of a top's order left 13 voids' barriers unchanged, 12 of them in metallic glasses. Three more, in trial cells of nitrides, gave no comparison, as the repeat found a lower start. No larger cell was tried.", "the_host": {"cells": "3 periodic cells with no surface, chosen from four or five for a low energy and no strong Bragg peak, though so small a cell can be partly ordered or demixed. Learned potentials quenched them from the melt (NEP89, under 1 GPa, at about 600 K/ps; PET-MAD-S 1.6 at about 300 K/ps), with springs to keep hot anions from pairing. The learned PET-MAD-S 1.6 annealed each briefly and kept whichever of 430 or more local disturbances, swaps of unlike atoms among them, lowered it, and r²SCAN relaxed it to about zero stress. Such a glass can still settle further, and a deposited film can be more porous, less pure or crystalline.", "atoms_in_a_cell": {"N": 56, "Ta": 56}, "in_r²SCAN_without_spin": {"density_g_cm3": 13.41, "one_cell's_rough_bulk_modulus_GPa": 250, "states_at_the_Fermi_level_per_eV_and_atom": 0.26, "mean_Bader_charges_e": {"N": -1.7, "Ta": 1.7}}}, "over_the_voids": {"solution_energy_eV": {"count": 6, "mean": {"r²SCAN": 1.32, "PBEsol": 0.78, "RPBE": 1.35}, "r²SCAN's_range": [0.36, 1.75], "r²SCAN's_standard_error": 0.21, "methods'_agreement_beyond_0.05_eV": {"on_each_member's_sign": {"agree": 5, "disagree": 1}, "on_each_pair's_order": {"agree": 11, "disagree": 4}}}, "barrier_eV": {"count": 6, "mean": {"r²SCAN": 1.94, "PBEsol": 1.91, "RPBE": 1.83}, "r²SCAN's_range": [0.98, 3.74], "r²SCAN's_standard_error": 0.38, "methods'_agreement_beyond_0.05_eV": {"on_each_member's_sign": {"agree": 6, "disagree": 0}, "on_each_pair's_order": {"agree": 12, "disagree": 2, "too_close_to_tell": 1}}}, "top_over_the_element_eV": {"count": 6, "mean": {"r²SCAN": 3.25, "PBEsol": 2.7, "RPBE": 3.18}, "r²SCAN's_range": [2.21, 4.1], "r²SCAN's_standard_error": 0.27, "methods'_agreement_beyond_0.05_eV": {"on_each_member's_sign": {"agree": 6, "disagree": 0}, "on_each_pair's_order": {"agree": 13, "disagree": 1, "too_close_to_tell": 1}}}}, "voids": [{"cell": 1, "solution_energy_eV": {"r²SCAN": 1.75, "PBEsol": 1.04, "RPBE": 1.7}, "barrier_eV": {"r²SCAN": 1.59, "PBEsol": 2.02, "RPBE": 1.62}, "top_over_the_element_eV": {"r²SCAN": 3.34, "PBEsol": 3.06, "RPBE": 3.32}, "end_over_start_eV": {"r²SCAN": 0.71, "PBEsol": 1.0, "RPBE": 0.98}, "log10_of_the_hop's_rate_per_s": {"100 °C": {"r²SCAN": -8.6, "PBEsol": -14.4, "RPBE": -9.0, "spread": 5.8}, "400 °C": {"r²SCAN": 1.3, "PBEsol": -2.0, "RPBE": 1.0, "spread": 3.3}}, "host_settled_by_eV": {"r²SCAN": 0.23}, "in_r²SCAN": {"start's_distance_from_the_void_Å": 0.5, "at_the_start": {"neighbours": {"N": {"count": 4, "shortest_Å": 2.1, "mean_Å": 2.14}, "Ta": {"count": 11, "shortest_Å": 2.72, "mean_Å": 3.07}}, "charge_e": 0.67, "volume_Å³": 15.1, "moment_μB": 0.0, "atoms_near": "N -2.02 0.30 0.49; N -0.52 -2.07 -0.05; N 1.80 -1.12 0.38; N -0.04 2.06 0.76; Ta 1.09 -1.92 -1.60; Ta -0.40 0.33 -2.74; Ta -1.61 -1.18 2.02; Ta -2.29 -1.39 -0.99; Ta 1.12 2.44 -0.99; Ta -1.81 2.11 -0.71; N -0.56 0.59 2.96; Ta 3.10 0.08 -0.79; Ta 0.86 -2.92 1.21; Ta 1.16 1.96 2.41; N -0.95 -1.86 -2.68; Ta -1.95 1.82 2.19; N 1.54 -0.56 -3.20"}, "host_atoms_displaced_over_1_Å_at_the_start": {}, "rise_in_the_cell's_pressure_on_insertion_GPa": 0.41, "estimated_change_at_a_relaxed_volume_eV": {"solution_energy": -0.01, "barrier": -0.04}, "at_the_top": {"neighbours": {"N": {"count": 3, "shortest_Å": 2.16, "mean_Å": 2.23}, "Ta": {"count": 9, "shortest_Å": 2.64, "mean_Å": 3.03}}, "charge_e": 0.27, "volume_Å³": 17.8, "moment_μB": 0.0, "atoms_near": "N -1.77 -0.98 -0.77; N 0.93 -2.01 0.21; N 1.15 1.40 1.41; Ta -0.48 -0.77 -2.48; Ta 2.41 -0.23 1.17; Ta -0.19 0.25 2.71; Ta -2.52 -0.16 1.04; Ta 1.64 1.19 -1.97; Ta -0.68 -2.81 1.16; N 1.25 -1.29 2.57; N 2.07 -0.86 -2.34; N -1.85 1.60 2.15; Ta -0.22 2.89 1.54; Ta 2.10 -2.58 -1.30"}, "moving_most_across_the_top": "N, 2.2 Å from the guest", "at_the_end": {"neighbours": {"N": {"count": 4, "shortest_Å": 1.96, "mean_Å": 2.16}, "Ta": {"count": 8, "shortest_Å": 2.69, "mean_Å": 2.96}}, "charge_e": 0.85, "volume_Å³": 15.2, "moment_μB": 0.0}, "jump_Å": 2.46, "neighbours_left_behind": 8, "other_atoms_that_moved_over_1_Å": ["N 2.7", "Ta 1.9", "N 1.1"], "band": [[0.0, 0.0], [0.6, 0.6], [0.8, 0.32], [1.0, 0.43], [1.0, 0.56], [1.5, 1.03], [1.9, 1.58], [2.2, 1.17], [2.3, 1.28], [2.6, 0.52], [2.5, 0.75]], "band's_warnings": ["neb_end_point"], "other_bands'_tops_eV": ["2.73 (unfinished)", "3.94 (unfinished)", "4.67 (unfinished)"], "moved_with_spin": false, "rise_in_the_cell's_pressure_from_start_to_top_GPa": 1.07}}, {"cell": 1, "solution_energy_eV": {"r²SCAN": 0.36, "PBEsol": -0.42, "RPBE": 0.39}, "barrier_eV": {"r²SCAN": 3.74, "PBEsol": 3.83, "RPBE": 3.75}, "top_over_the_element_eV": {"r²SCAN": 4.1, "PBEsol": 3.4, "RPBE": 4.13}, "end_over_start_eV": {"r²SCAN": 3.6, "PBEsol": 3.64, "RPBE": 3.61}, "log10_of_the_hop's_rate_per_s": {"100 °C": {"r²SCAN": -37.6, "PBEsol": -38.8, "RPBE": -37.7, "spread": 1.2}, "400 °C": {"r²SCAN": -14.8, "PBEsol": -15.5, "RPBE": -14.9, "spread": 0.7}}, "in_r²SCAN": {"start's_distance_from_the_void_Å": 0.8, "at_the_start": {"neighbours": {"N": {"count": 3, "shortest_Å": 2.13, "mean_Å": 2.22}, "Ta": {"count": 11, "shortest_Å": 2.72, "mean_Å": 3.07}}, "charge_e": 0.18, "volume_Å³": 17.8, "moment_μB": 0.0, "atoms_near": "N -1.69 0.78 -1.05; N 2.16 0.34 -0.60; N -1.06 0.42 1.96; Ta 0.63 -0.93 2.47; Ta -0.74 2.72 -0.32; Ta -2.43 -1.23 -0.91; Ta 1.71 -1.20 -1.98; Ta -0.76 0.16 -2.87; Ta 2.20 1.80 0.92; Ta -0.21 -3.09 0.55; Ta 1.58 2.03 -1.87; Ta 2.96 -0.95 0.91; Ta -2.27 -1.10 2.11; N 1.72 -2.56 1.46; N -0.79 -2.48 2.34; N 1.32 0.52 -3.27; N 0.64 3.22 1.42"}, "host_atoms_displaced_over_1_Å_at_the_start": {"N": 1}, "rise_in_the_cell's_pressure_on_insertion_GPa": -0.5, "estimated_change_at_a_relaxed_volume_eV": {"solution_energy": 0.0, "barrier": -0.01}, "at_the_top": {"neighbours": {"N": {"count": 5, "shortest_Å": 2.04, "mean_Å": 2.14}, "Ta": {"count": 8, "shortest_Å": 2.56, "mean_Å": 3.06}}, "charge_e": 1.31, "volume_Å³": 13.3, "moment_μB": 0.0, "atoms_near": "N 0.14 2.03 -0.04; N 1.43 -0.09 1.49; N -1.26 -0.18 1.71; N -1.00 -1.93 -0.21; N 1.07 0.31 -2.00; Ta -0.04 -1.55 -2.04; Ta 0.38 -2.11 1.44; Ta -0.81 1.43 -2.19; Ta 0.08 1.60 2.24; N -2.38 1.33 -0.87; Ta 2.05 2.23 -1.21; N -1.81 -0.53 -2.67; Ta -3.12 0.75 0.95"}, "moving_most_across_the_top": "the guest", "at_the_end": {"neighbours": {"N": {"count": 6, "shortest_Å": 2.05, "mean_Å": 2.2}, "Ta": {"count": 7, "shortest_Å": 2.59, "mean_Å": 2.96}}, "charge_e": 1.38, "volume_Å³": 12.4, "moment_μB": 0.0}, "jump_Å": 3.13, "neighbours_left_behind": 9, "other_atoms_that_moved_over_1_Å": ["N 1.6"], "band": [[0.0, 0.0], [0.1, 0.06], [0.1, 0.34], [0.4, 1.46], [1.0, 2.27], [1.1, 1.96], [1.6, 2.12], [2.0, 2.9], [2.4, 3.26], [2.9, 3.68], [3.1, 3.49]], "other_bands'_tops_eV": ["4.58 (unfinished)", "5.69 (unfinished)", "4.84 (unfinished)"], "moved_with_spin": false, "rise_in_the_cell's_pressure_from_start_to_top_GPa": 1.39}}, {"cell": 2, "doubts": ["Some of these results are doubtful; see the notes after them."], "solution_energy_eV": {"r²SCAN": 1.24, "PBEsol": 0.96, "RPBE": 1.32}, "barrier_eV": {"r²SCAN": 1.61, "PBEsol": 1.35, "RPBE": 1.45}, "top_over_the_element_eV": {"r²SCAN": 2.85, "PBEsol": 2.31, "RPBE": 2.77}, "end_over_start_eV": {"r²SCAN": 1.23, "PBEsol": 0.87, "RPBE": 1.14}, "log10_of_the_hop's_rate_per_s": {"100 °C": {"r²SCAN": -8.9, "PBEsol": -5.4, "RPBE": -6.7, "spread": 3.5}, "400 °C": {"r²SCAN": 1.1, "PBEsol": 3.0, "RPBE": 2.3, "spread": 1.9}}, "host_settled_by_eV": {"r²SCAN": 0.36}, "in_r²SCAN": {"start's_distance_from_the_void_Å": 2.9, "at_the_start": {"neighbours": {"N": {"count": 3, "shortest_Å": 2.01, "mean_Å": 2.2}, "Ta": {"count": 9, "shortest_Å": 2.57, "mean_Å": 2.95}}, "charge_e": 0.38, "volume_Å³": 17.6, "moment_μB": 0.0, "atoms_near": "N 0.68 -1.17 -1.48; N -1.70 0.06 1.18; N 2.09 1.10 -0.87; Ta -1.48 2.09 -0.04; Ta -2.42 -1.29 -0.25; Ta 2.59 -0.87 -0.45; Ta 1.50 -1.09 2.15; Ta -0.01 -2.85 -0.25; Ta -0.55 1.13 2.61; Ta -1.31 -1.69 2.42; N 1.87 -2.61 0.71; Ta 1.21 2.90 -1.03; Ta -1.15 -0.98 -2.98; N 3.05 0.10 1.38; N -0.88 2.94 -1.86"}, "host_atoms_displaced_over_1_Å_at_the_start": {"N": 1}, "rise_in_the_cell's_pressure_on_insertion_GPa": 1.91, "estimated_change_at_a_relaxed_volume_eV": {"solution_energy": -0.06, "barrier": 0.02}, "at_the_top": {"neighbours": {"N": {"count": 4, "shortest_Å": 2.01, "mean_Å": 2.09}, "Ta": {"count": 9, "shortest_Å": 2.54, "mean_Å": 3.2}}, "charge_e": 1.16, "volume_Å³": 14.9, "moment_μB": 0.0, "atoms_near": "N 0.54 -1.92 -0.23; N -0.38 1.76 -0.92; N 2.07 0.58 0.17; N -0.94 -0.44 1.91; Ta -1.73 1.62 0.91; Ta -1.25 -1.61 -1.90; Ta 1.26 2.53 0.17; Ta 2.40 -1.42 0.76; Ta -2.24 -1.80 0.93; N 0.54 -1.21 -2.96; N -2.15 0.11 -2.70; N -0.24 3.28 1.35"}, "moving_most_across_the_top": "N, 2.2 Å from the guest", "at_the_end": {"neighbours": {"N": {"count": 5, "shortest_Å": 2.12, "mean_Å": 2.34}, "Ta": {"count": 10, "shortest_Å": 2.67, "mean_Å": 3.15}}, "charge_e": 0.74, "volume_Å³": 16.4, "moment_μB": 0.0}, "jump_Å": 2.67, "neighbours_left_behind": 6, "other_atoms_that_moved_over_1_Å": [], "band": [[0.0, 0.0], [0.1, 0.68], [0.3, 0.51], [1.0, 1.72], [1.3, 1.76], [1.0, 1.19], [0.4, 0.58], [1.2, 1.15], [1.9, 1.48], [2.6, 1.13], [2.7, 1.24]], "band's_warnings": ["neb_end_point"], "other_bands'_tops_eV": ["1.95", "1.96", "2.04", "6.89 (unfinished)"], "proposed_paths_that_gave_no_band": 1, "moved_with_spin": false, "rise_in_the_cell's_pressure_from_start_to_top_GPa": -0.36}, "notes_on_the_results": {"doubts": ["The motion across the top is chiefly that of other atoms, so the barrier of the hopping atom's own step may differ.", "The host settled by 0.4 eV around this guest, so its cell is no longer quite the one that other guests met."]}}, {"cell": 2, "doubts": ["Some of these results are doubtful; see the notes after them."], "solution_energy_eV": {"r²SCAN": 1.23, "PBEsol": 0.8, "RPBE": 1.42}, "barrier_eV": {"r²SCAN": 0.98, "PBEsol": 0.8, "RPBE": 0.87}, "top_over_the_element_eV": {"r²SCAN": 2.21, "PBEsol": 1.6, "RPBE": 2.29}, "end_over_start_eV": {"r²SCAN": 1.05, "PBEsol": 0.7, "RPBE": 0.89}, "log10_of_the_hop's_rate_per_s": {"100 °C": {"r²SCAN": -0.4, "PBEsol": 2.1, "RPBE": 1.1, "spread": 2.5}, "400 °C": {"r²SCAN": 5.8, "PBEsol": 7.2, "RPBE": 6.6, "spread": 1.4}}, "in_r²SCAN": {"start's_distance_from_the_void_Å": 2.1, "at_the_start": {"neighbours": {"N": {"count": 5, "shortest_Å": 1.92, "mean_Å": 2.16}, "Ta": {"count": 9, "shortest_Å": 2.79, "mean_Å": 3.19}}, "charge_e": 1.62, "volume_Å³": 13.7, "moment_μB": 0.0, "atoms_near": "N -1.27 0.80 1.19; N 1.08 -1.28 1.00; N 0.58 1.64 -1.08; N -0.09 -1.22 -1.73; N -1.89 0.83 -1.82; Ta -0.40 -2.74 -0.30; Ta 2.32 -1.41 -0.83; Ta 0.75 0.37 -2.81; Ta 2.62 1.44 -0.66; Ta -2.27 -1.01 1.96; Ta 0.60 3.23 0.26; Ta -3.00 1.49 -0.05; N -0.58 -0.40 3.33; N 2.27 2.32 1.29; N -2.27 -2.64 0.55; Ta 0.14 -2.30 2.68; N -1.57 3.20 -0.22; N 3.54 -0.20 0.56"}, "host_atoms_displaced_over_1_Å_at_the_start": {"Ta": 1}, "rise_in_the_cell's_pressure_on_insertion_GPa": 0.92, "estimated_change_at_a_relaxed_volume_eV": {"solution_energy": -0.02, "barrier": 0.02}, "at_the_top": {"neighbours": {"N": {"count": 5, "shortest_Å": 1.96, "mean_Å": 2.26}, "Ta": {"count": 11, "shortest_Å": 2.95, "mean_Å": 3.27}}, "charge_e": 1.25, "volume_Å³": 15.6, "moment_μB": 0.6, "cell's_moment_μB": 0.7, "moment's_size_in_each_method_μB": {"r²SCAN": 0.6, "PBEsol": 0.0, "RPBE": 0.2}, "atoms_near": "N -1.89 0.53 0.05; N 0.80 -2.02 -0.21; N 0.20 1.28 -1.86; N -0.86 -0.48 2.14; N 1.60 1.92 0.33; Ta -0.27 -2.44 1.64; Ta 2.27 1.29 -1.57; Ta 1.97 -1.47 -1.82; Ta -2.78 -1.16 0.86; Ta 0.10 3.04 -0.76; Ta -1.89 1.48 2.02; Ta -0.89 -2.74 -1.28; N -0.71 -1.49 -2.87; N 3.27 -0.45 -0.38; N 1.81 0.72 2.72; Ta 2.51 -2.05 1.11; Ta 3.21 0.85 1.20; N -0.57 3.27 1.30"}, "moving_most_across_the_top": "the guest", "at_the_end": {"neighbours": {"N": {"count": 5, "shortest_Å": 2.08, "mean_Å": 2.17}, "Ta": {"count": 10, "shortest_Å": 2.86, "mean_Å": 3.13}}, "charge_e": 1.27, "volume_Å³": 14.0, "moment_μB": 0.0}, "jump_Å": 2.14, "neighbours_left_behind": 7, "other_atoms_that_moved_over_1_Å": [], "band": [[0.0, 0.0], [0.1, 0.19], [0.4, 0.85], [0.9, 0.82], [1.1, 1.03], [1.3, 0.71], [1.5, 0.62], [1.9, 0.92], [2.1, 0.95]], "band's_warnings": ["neb_end_point"], "other_bands'_tops_eV": ["2.55 (unfinished)", "3.56 (unfinished)", "4.20 (unfinished)", "5.40 (unfinished)"], "moved_with_spin": false, "rise_in_the_cell's_pressure_from_start_to_top_GPa": -0.6}, "notes_on_the_results": {"doubts": ["The end lies under 0.05 eV below the top, on the band or in the single points, so the guest may fall straight back."]}}, {"cell": 3, "doubts": ["Some of these results are doubtful; see the notes after them."], "solution_energy_eV": {"r²SCAN": 1.67, "PBEsol": 1.07, "RPBE": 1.75}, "barrier_eV": {"r²SCAN": 1.93, "PBEsol": 1.94, "RPBE": 1.73}, "top_over_the_element_eV": {"r²SCAN": 3.61, "PBEsol": 3.01, "RPBE": 3.48}, "end_over_start_eV": {"r²SCAN": 1.4, "PBEsol": 1.43, "RPBE": 1.14}, "log10_of_the_hop's_rate_per_s": {"100 °C": {"r²SCAN": -13.2, "PBEsol": -13.4, "RPBE": -10.5, "spread": 2.9}, "400 °C": {"r²SCAN": -1.3, "PBEsol": -1.4, "RPBE": 0.2, "spread": 1.6}}, "host_settled_by_eV": {"r²SCAN": 0.38}, "in_r²SCAN": {"start's_distance_from_the_void_Å": 0.8, "at_the_start": {"neighbours": {"N": {"count": 5, "shortest_Å": 2.02, "mean_Å": 2.23}, "Ta": {"count": 9, "shortest_Å": 2.79, "mean_Å": 3.02}}, "charge_e": 1.0, "volume_Å³": 14.8, "moment_μB": 0.0, "atoms_near": "N -0.36 1.31 1.50; N 1.36 -0.92 -1.19; N 0.88 1.76 -1.06; N -0.53 -2.02 1.05; N -2.40 0.38 -0.73; Ta 1.51 -2.26 0.62; Ta -0.95 -0.68 2.55; Ta 2.72 0.82 -0.44; Ta 1.73 0.68 2.33; Ta 0.94 0.47 -2.82; Ta -2.55 1.45 1.00; Ta -1.97 -0.60 -2.38; Ta 0.23 3.16 0.44; Ta 0.21 -2.49 -2.10; N -1.84 -2.46 -1.38; N -2.82 -0.26 2.08; N -1.09 1.23 -3.12; N 3.38 -1.07 0.25"}, "host_atoms_displaced_over_1_Å_at_the_start": {}, "rise_in_the_cell's_pressure_on_insertion_GPa": 0.77, "estimated_change_at_a_relaxed_volume_eV": {"solution_energy": -0.02, "barrier": -0.04}, "at_the_top": {"neighbours": {"N": {"count": 5, "shortest_Å": 2.0, "mean_Å": 2.18}, "Ta": {"count": 9, "shortest_Å": 2.65, "mean_Å": 3.1}}, "charge_e": 1.44, "volume_Å³": 13.6, "moment_μB": 0.0, "atoms_near": "N 0.90 -1.28 1.25; N -0.42 -1.43 -1.43; N -1.19 1.46 -0.98; N -1.24 0.42 1.68; N 1.13 1.89 1.35; Ta -0.83 2.34 0.91; Ta -0.64 0.47 -2.69; N 2.56 0.07 -1.17; Ta 0.41 0.09 2.89; Ta 0.22 -2.97 0.18; Ta -2.37 -1.73 -0.76; Ta 1.61 -1.55 -2.16; Ta 2.87 -1.31 0.49; N -1.75 -2.74 1.00; Ta -3.30 1.04 -0.81"}, "moving_most_across_the_top": "the guest", "at_the_end": {"neighbours": {"N": {"count": 4, "shortest_Å": 2.02, "mean_Å": 2.04}, "Ta": {"count": 9, "shortest_Å": 2.62, "mean_Å": 3.01}}, "charge_e": 1.16, "volume_Å³": 14.0, "moment_μB": 0.0}, "jump_Å": 2.21, "neighbours_left_behind": 7, "other_atoms_that_moved_over_1_Å": [], "band": [[0.0, 0.0], [0.1, 0.23], [0.3, 0.78], [1.1, 0.84], [1.1, 1.08], [1.2, 1.05], [1.2, 1.25], [1.7, 1.82], [2.1, 1.33], [2.2, 1.22]], "other_bands'_tops_eV": ["1.85", "2.17 (unfinished)", "2.31 (unfinished)", "2.31 (unfinished)", "2.35 (unfinished)"], "moved_with_spin": false, "rise_in_the_cell's_pressure_from_start_to_top_GPa": 0.71}, "notes_on_the_results": {"doubts": ["The host settled by 0.4 eV around this guest, so its cell is no longer quite the one that other guests met."]}}, {"cell": 3, "doubts": ["Some of these results are doubtful; see the notes after them."], "solution_energy_eV": {"r²SCAN": 1.66, "PBEsol": 1.26, "RPBE": 1.51}, "barrier_eV": {"r²SCAN": 1.76, "PBEsol": 1.54, "RPBE": 1.58}, "top_over_the_element_eV": {"r²SCAN": 3.41, "PBEsol": 2.8, "RPBE": 3.09}, "end_over_start_eV": {"r²SCAN": 1.47, "PBEsol": 1.24, "RPBE": 1.41}, "log10_of_the_hop's_rate_per_s": {"100 °C": {"r²SCAN": -10.8, "PBEsol": -7.9, "RPBE": -8.5, "spread": 2.9}, "400 °C": {"r²SCAN": 0.0, "PBEsol": 1.6, "RPBE": 1.3, "spread": 1.6}}, "host_settled_by_eV": {"r²SCAN": 0.38}, "in_r²SCAN": {"start's_distance_from_the_void_Å": 0.1, "at_the_start": {"neighbours": {"N": {"count": 4, "shortest_Å": 2.02, "mean_Å": 2.11}, "Ta": {"count": 9, "shortest_Å": 2.72, "mean_Å": 2.93}}, "charge_e": 0.77, "volume_Å³": 14.7, "moment_μB": 0.0, "atoms_near": "N -1.37 0.27 1.46; N -0.80 1.11 -1.55; N 2.06 0.30 -0.18; N 0.28 -1.50 -1.68; Ta -2.05 1.78 0.07; Ta -1.66 -0.82 -2.02; Ta 2.09 -1.31 1.21; Ta -0.25 -2.82 -0.15; Ta -0.07 2.03 2.22; Ta 0.55 2.69 -1.29; Ta 2.30 -0.90 -1.85; Ta -0.43 -0.92 2.93; Ta -2.77 -1.28 0.66; N 0.38 -2.56 1.86; N -0.51 3.17 0.45; N -2.26 -2.46 -0.90; N 1.91 1.05 -2.85"}, "host_atoms_displaced_over_1_Å_at_the_start": {}, "rise_in_the_cell's_pressure_on_insertion_GPa": 3.08, "estimated_change_at_a_relaxed_volume_eV": {"solution_energy": -0.2, "barrier": 0.02}, "at_the_top": {"neighbours": {"N": {"count": 5, "shortest_Å": 2.04, "mean_Å": 2.2}, "Ta": {"count": 9, "shortest_Å": 2.75, "mean_Å": 3.01}}, "charge_e": 1.05, "volume_Å³": 14.9, "moment_μB": 0.0, "atoms_near": "N -1.59 0.54 1.17; N 1.72 0.87 -0.85; N 0.20 -1.38 -1.68; N -0.08 -1.91 1.31; N -0.87 1.32 -1.72; Ta 2.68 -0.49 0.37; Ta -1.68 -0.48 -2.29; Ta -0.61 -0.46 2.78; Ta -2.12 2.12 -0.21; Ta -0.78 -2.89 -0.44; Ta 0.55 2.76 -1.33; Ta -0.21 2.43 1.93; Ta -2.96 -0.95 0.40; Ta 1.99 -0.39 -2.51; N -2.53 -2.05 -1.27"}, "moving_most_across_the_top": "Ta, 2.7 Å from the guest", "at_the_end": {"neighbours": {"N": {"count": 4, "shortest_Å": 2.01, "mean_Å": 2.09}, "Ta": {"count": 8, "shortest_Å": 2.57, "mean_Å": 3.11}}, "charge_e": 1.19, "volume_Å³": 15.0, "moment_μB": 0.0}, "jump_Å": 2.06, "neighbours_left_behind": 6, "other_atoms_that_moved_over_1_Å": ["Ta 1.9"], "band": [[0.0, 0.0], [0.1, 0.24], [0.3, 0.42], [0.3, 0.51], [0.4, 1.07], [0.6, 1.78], [0.6, 1.46], [0.9, 1.49], [1.3, 1.76], [1.7, 1.75], [2.1, 1.4]], "other_bands'_tops_eV": ["1.78", "2.22", "2.02 (unfinished)", "2.08 (unfinished)", "2.30 (unfinished)", "2.56 (unfinished)"], "moved_with_spin": false, "rise_in_the_cell's_pressure_from_start_to_top_GPa": -0.17}, "notes_on_the_results": {"doubts": ["The host settled by 0.4 eV around this guest, so its cell is no longer quite the one that other guests met."]}}], "run_times": ["a search for paths on the learned potential PET-MAD-S 1.6 (113 atoms): 8,146 s on 16 vCPUs (AMD EPYC).", "r²SCAN relaxations and elastic bands in our DFT code, for a guest in a void, 16 runs (113 atoms): 53 to 152 s each on one H200.", "searches for saddles and their ends with a learned potential, and not DFT, 7 runs (113 atoms): 89 to 172 s each on one shared H100.", "searches for lower electronic states, and single points in r²SCAN, PBEsol and RPBE, in our DFT code, 11 runs (112 to 113 atoms): 39 to 132 s each on one H200.", "a search for paths on the learned potential PET-MAD-S 1.6, 3 runs (113 atoms): 2,192 to 2,903 s each on 4 vCPUs (AMD EPYC).", "r²SCAN relaxation of an element's crystal in our DFT code (1 atoms): 9 s on 8 vCPUs (AMD EPYC).", "PBEsol relaxation of an element's crystal in our DFT code (1 atoms): 7 s on 8 vCPUs (AMD EPYC).", "RPBE relaxation of an element's crystal in our DFT code (1 atoms): 8 s on 8 vCPUs (AMD EPYC).", "searches for lower electronic states, and single points in r²SCAN, PBEsol and RPBE, in our DFT code, 2 runs (112 atoms): 44 s each on one H100."]}